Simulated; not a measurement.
{"material": "amorphous HfO₂ on monolayer MoS₂", "family": "amorphous insulators on monolayer channels", "design": {"channel": "MoS2", "host": "Hf", "guest": null, "share": 0.2, "nitrogen": 0}, "what": "one periodic stack of amorphous HfO₂ and monolayer MoS₂, with two interfaces", "formula": "Hf37Mo12H8O78S24", "method": "A stack is periodic, with one perfect trigonal prismatic sheet of 12 formula units between the two faces of a film of the insulator. The film was melted and quenched alone by the learned potential PET-MAD, with every mass set to 25 u, and four hydrogens on each face, which extra anions balance (two H₂O in an oxide). Restraints kept it within 21 Å, the anions apart, and each hydrogen on an anion near its face. That potential, with D3's dispersion, laid the sheet on the film and set the stack's height. Then r²SCAN+rVV10 relaxed its atoms for up to about eight steps at Γ, and r²SCAN at one other k-point lined up the sheet and the film's middle by the potentials at their atoms. The insulator's edges are medians over 6 cells of the glass alone, which PET-MAD quenched and r²SCAN relaxed. They are from PBE0 with 1/ε∞ of exact exchange, in one snapshot of PET-MAD's zero-point and 300 K vibrations. The sheet is cut from the 2H crystal, as r²SCAN+rVV10 relaxes that. Its edges are the free sheet's in HSE06, each moved as spin–orbit coupling moves r²SCAN's. The code is our DFT code, but for the crystal, the spin–orbit shifts and the glass's ε∞, which are VASP's.", "check_against_measurements": {"summary": "This method failed its check, against 20 barriers for holes by photoemission on MoS₂ and WS₂ of one or more layers. A change of insulator was 1.31 eV off (root mean square), where 0.5 was allowed and predicting no change gives 1.28. The values were 1.0 eV off, and the worst, one each of TiO₂ and ZnO, 2.5 eV. Three changes of channel on silica were 0.95 eV off, against 0.57. Six conduction edges by internal photoemission were from 0.4 eV too low to 1.4 eV too high. These figures are from before hydrogen was tethered to the anions in the melt. The channel's gap, which the barrier for electrons subtracts, is unchecked, as are the density, the permittivity and the bonds.", "properties": {}}, "caveats": ["The barriers rest on the dipoles of the film's faces, which the potential and the assumed amount of hydrogen set, and the standard errors leave that out. The potential feels no long-range field, and nothing keeps a film unpolarised. So a stack's barriers are for the film's middle, between faces whose own can differ by 2 eV. An insulator that is grown on a sheet may meet it quite differently, and its screening of the sheet's gap isn't included.", "A stack has a gap if r²SCAN gives it over 0.3 eV at its one k-point. The others are averaged in, and the mean is unsound if they are the majority.", "By our own rule, a cell is partly crystallised if its cations' strongest Bragg peak is over half a perfect crystal's. Glassy ones have 0.15 to 0.4 of it, and some lie between.", "The hybrid's gaps of these glasses can miss those of real films by about 2 eV either way. Silica's is 9.9 eV against a measured 8.9 (Afanas'ev and Stesmans, 2000).", "The quick quench leaves defects in some films, such as molecules of water, or silicon with under four anions."], "against_photoemission": "In this design's estimate for four sheets, against channels of more than one layer, the barrier for holes is 0.36 eV above the median of 2 series of measurements (whose values span 0.2 eV).", "this_stack": {"electron_barrier_ev": 2.204, "hole_barrier_ev": 1.939, "r2scan_gap_at_one_k_point_ev": 2.116}, "mean_of_all_stacks": {"electron_barrier_ev": 2.431, "hole_barrier_ev": 1.713, "percent_with_a_gap": 100.0}, "partly_crystallised": false, "strongest_bragg_peak_of_the_cations": 0.305, "closest_pair_across_without_hydrogen": {"atoms": "S–O", "angstrom": 2.76}, "hydrogens_on_no_anion": 0, "quench_ps": 13.8, "structure_from_learned_potential": {"lattice_angstrom": [[11.0, 0.0, 0.0], [-5.5, 9.526, 0.0], [0.0, 0.0, 25.15]], "sites_fractional": [["Mo", 0.1672, 0.682, 0.0625], ["S", 0.8339, 0.3489, 0.0009], ["S", 0.8346, 0.349, 0.1246], ["Mo", 0.3326, 0.0135, 0.0626], ["S", 0.0008, 0.6818, 0.0007], ["S", 0.0011, 0.6824, 0.1247], ["Mo", 0.1676, 0.1821, 0.0616], ["S", 0.835, 0.8488, 0.0003], ["S", 0.8344, 0.8488, 0.1243], ["Mo", 0.3345, 0.5168, 0.0609], ["S", 0.0001, 0.1822, 0.0001], ["S", 0.0013, 0.1825, 0.1238], ["Mo", 0.4997, 0.8483, 0.0622], ["S", 0.1659, 0.5157, 1.0], ["S", 0.1677, 0.5149, 0.1235], ["Mo", 0.5018, 0.3506, 0.0616], ["S", 0.167, 0.0138, 0.0005], ["S", 0.1669, 0.0157, 0.1239], ["Mo", 0.6687, 0.6831, 0.0621], ["S", 0.3347, 0.3491, 0.9993], ["S", 0.336, 0.3523, 0.1219], ["Mo", 0.8341, 0.0147, 0.0621], ["S", 0.5027, 0.684, 1.0], ["S", 0.5009, 0.6821, 0.1235], ["Mo", 0.6677, 0.1824, 0.0627], ["S", 0.3333, 0.8481, 0.0007], ["S", 0.3339, 0.8483, 0.1245], ["Mo", 0.8349, 0.5156, 0.0627], ["S", 0.4996, 0.1812, 0.0015], ["S", 0.4995, 0.1831, 0.1238], ["Mo", 0.0005, 0.848, 0.0625], ["S", 0.6696, 0.5168, 0.0003], ["S", 0.6679, 0.5165, 0.124], ["Mo", 0.0004, 0.3486, 0.0621], ["S", 0.6667, 0.0156, 0.0009], ["S", 0.6665, 0.0146, 0.1236], ["O", 0.597, 0.2711, 0.7699], ["O", 0.6535, 0.0946, 0.3378], ["O", 0.9892, 0.0881, 0.6213], ["O", 0.6226, 0.5006, 0.4457], ["O", 0.3557, 0.6987, 0.3865], ["Hf", 0.7911, 0.0216, 0.5911], ["Hf", 0.2622, 0.6289, 0.3115], ["O", 0.0698, 0.7397, 0.5735], ["O", 0.5164, 0.8943, 0.8383], ["O", 0.3295, 0.3778, 0.4283], ["O", 0.0471, 0.567, 0.3229], ["O", 0.6346, 0.1936, 0.8883], ["O", 0.0816, 0.0763, 0.4204], ["Hf", 0.1825, 0.6397, 0.5715], ["O", 0.6863, 0.8527, 0.5383], ["O", 0.6637, 0.9676, 0.4318], ["O", 0.3722, 0.6555, 0.699], ["Hf", 0.4436, 0.9732, 0.2983], ["Hf", 0.1528, 0.2518, 0.3746], ["Hf", 0.9615, 0.3145, 0.5116], ["O", 0.2665, 0.1627, 0.5007], ["O", 0.9404, 0.1925, 0.3863], ["O", 0.725, 0.3439, 0.3756], ["O", 0.8507, 0.6342, 0.5022], ["O", 0.7619, 0.4147, 0.6233], ["Hf", 0.3385, 0.4734, 0.5951], ["O", 0.2562, 0.2737, 0.6218], ["O", 0.7722, 0.1465, 0.6578], ["Hf", 0.8715, 0.0116, 0.4352], ["O", 0.487, 0.9938, 0.4858], ["O", 0.0415, 0.8879, 0.2623], ["Hf", 0.1893, 0.0895, 0.2698], ["O", 0.1918, 0.3874, 0.7191], ["Hf", 0.9881, 0.743, 0.4406], ["O", 0.4937, 0.5353, 0.6517], ["O", 0.7146, 0.6393, 0.5803], ["Hf", 0.5831, 0.1133, 0.8178], ["O", 0.1925, 0.7139, 0.6548], ["Hf", 0.6157, 0.1281, 0.4206], ["O", 0.8353, 0.8179, 0.4513], ["O", 0.674, 0.5472, 0.7181], ["Hf", 0.4903, 0.8304, 0.5206], ["O", 0.1793, 0.4477, 0.3596], ["O", 0.4109, 0.0064, 0.3734], ["O", 0.5073, 0.2099, 0.552], ["O", 0.1893, 0.0094, 0.5841], ["O", 0.7825, 0.0028, 0.8789], ["O", 0.9396, 0.0992, 0.5151], ["O", 0.5784, 0.9748, 0.596], ["Hf", 0.4484, 0.3436, 0.4805], ["O", 0.7491, 0.126, 0.7842], ["O", 0.0048, 0.5794, 0.4278], ["Hf", 0.4089, 0.4853, 0.7263], ["O", 0.8956, 0.3055, 0.302], ["O", 0.2044, 0.6544, 0.7707], ["O", 0.277, 0.1751, 0.3462], ["Hf", 0.7137, 0.2906, 0.2967], ["O", 0.7275, 0.8718, 0.6586], ["Hf", 0.8738, 0.5895, 0.5775], ["O", 0.9832, 0.4872, 0.5473], ["O", 0.3404, 0.2741, 0.731], ["O", 0.3546, 0.9686, 0.6657], ["Hf", 0.7258, 0.3981, 0.7113], ["Hf", 0.138, 0.8693, 0.643], ["Hf", 0.4272, 0.8348, 0.6508], ["O", 0.0606, 0.1614, 0.3039], ["O", 0.7969, 0.0181, 0.2391], ["O", 0.9162, 0.7264, 0.6504], ["Hf", 0.3923, 0.1196, 0.7226], ["Hf", 0.6431, 0.2049, 0.6043], ["Hf", 0.3369, 0.0224, 0.5278], ["O", 0.6006, 0.1319, 0.2427], ["O", 0.3919, 0.0065, 0.7827], ["O", 0.8711, 0.6736, 0.3653], ["Hf", 0.1301, 0.1557, 0.5591], ["O", 0.4702, 0.4926, 0.5328], ["Hf", 0.6785, 0.5208, 0.3639], ["Hf", 0.8541, 0.0955, 0.3084], ["O", 0.4608, 0.6106, 0.7881], ["O", 0.1819, 0.9009, 0.4712], ["Hf", 0.9641, 0.4091, 0.3853], ["O", 0.684, 0.452, 0.2903], ["O", 0.3314, 0.8592, 0.5675], ["O", 0.562, 0.2242, 0.6734], ["O", 0.4098, 0.6921, 0.5892], ["O", 0.572, 0.6194, 0.355], ["O", 0.5417, 0.9064, 0.7209], ["O", 0.2444, 0.7974, 0.2888], ["O", 0.1204, 0.8675, 0.3737], ["Hf", 0.2988, 0.5477, 0.4392], ["O", 0.5203, 0.6973, 0.4601], ["O", 0.4858, 0.8089, 0.3043], ["Hf", 0.764, 0.0374, 0.719], ["O", 0.7894, 0.9247, 0.3562], ["Hf", 0.2661, 0.0485, 0.4084], ["O", 0.9275, 0.458, 0.7165], ["O", 0.2854, 0.5331, 0.2501], ["Hf", 0.1332, 0.5369, 0.7049], ["O", 0.958, 0.085, 0.7328], ["Hf", 0.4085, 0.7563, 0.776], ["Hf", 0.1305, 0.1804, 0.6921], ["Hf", 0.7126, 0.684, 0.6568], ["O", 0.4688, 0.1939, 0.44], ["O", 0.2841, 0.657, 0.5007], ["O", 0.8112, 0.2625, 0.4539], ["O", 0.169, 0.0192, 0.6988], ["O", 0.7949, 0.197, 0.56], ["O", 0.1673, 0.3503, 0.5385], ["Hf", 0.0431, 0.7505, 0.3112], ["Hf", 0.5773, 0.7936, 0.3732], ["O", 0.1691, 0.4883, 0.6234], ["O", 0.0889, 0.4028, 0.4482], ["Hf", 0.6779, 0.6712, 0.5015], ["O", 0.3531, 0.0672, 0.2625], ["O", 0.2268, 0.2303, 0.2156], ["H", 0.2036, 0.3029, 0.2218], ["H", 0.7497, 0.9862, 0.2057], ["H", 0.3657, 0.5669, 0.2272], ["H", 0.5466, 0.1465, 0.2156], ["H", 0.78, 0.0646, 0.9056], ["H", 0.5948, 0.8967, 0.8578], ["H", 0.5959, 0.2122, 0.9193], ["H", 0.8144, 0.0604, 0.8471]]}, "structure_after_r2scan": {"lattice_angstrom": [[11.0, 0.0, 0.0], [-5.5, 9.526, 0.0], [0.0, 0.0, 25.15]], "sites_fractional": [["Mo", 0.1649, 0.7188, 0.0639], ["S", 0.8316, 0.3852, 0.0022], ["S", 0.8322, 0.3854, 0.1266], ["Mo", 0.3315, 0.0514, 0.0643], ["S", 0.9978, 0.7181, 0.0019], ["S", 0.9986, 0.7184, 0.1264], ["Mo", 0.1661, 0.2194, 0.064], ["S", 0.8324, 0.8854, 0.0018], ["S", 0.8321, 0.8848, 0.1262], ["Mo", 0.3319, 0.5531, 0.0628], ["S", 0.9992, 0.2189, 0.0019], ["S", 0.9999, 0.2191, 0.1264], ["Mo", 0.4981, 0.8851, 0.0637], ["S", 0.1637, 0.552, 0.0014], ["S", 0.1656, 0.5524, 0.1257], ["Mo", 0.4986, 0.3868, 0.0639], ["S", 0.1652, 0.0517, 0.0021], ["S", 0.1644, 0.051, 0.1259], ["Mo", 0.6656, 0.7193, 0.0638], ["S", 0.332, 0.3856, 0.0012], ["S", 0.3328, 0.3891, 0.1248], ["Mo", 0.8332, 0.052, 0.0641], ["S", 0.4996, 0.7201, 0.0012], ["S", 0.498, 0.7185, 0.1257], ["Mo", 0.6655, 0.2193, 0.0644], ["S", 0.3316, 0.8856, 0.0018], ["S", 0.3318, 0.8848, 0.1263], ["Mo", 0.8318, 0.552, 0.0643], ["S", 0.4983, 0.219, 0.0026], ["S", 0.4979, 0.2196, 0.1262], ["Mo", 0.9982, 0.8846, 0.064], ["S", 0.6659, 0.5527, 0.0019], ["S", 0.6651, 0.5528, 0.1262], ["Mo", 0.9985, 0.3852, 0.0641], ["S", 0.666, 0.0528, 0.0023], ["S", 0.6653, 0.0512, 0.1254], ["O", 0.5962, 0.2571, 0.7676], ["O", 0.6579, 0.0785, 0.3369], ["O", 0.9852, 0.0732, 0.6214], ["O", 0.6263, 0.488, 0.4463], ["O", 0.3592, 0.6848, 0.3869], ["Hf", 0.7899, 0.0096, 0.5903], ["Hf", 0.2707, 0.6199, 0.3115], ["O", 0.0713, 0.7286, 0.5723], ["O", 0.5122, 0.8807, 0.8381], ["O", 0.3358, 0.3602, 0.4263], ["O", 0.0587, 0.5571, 0.3244], ["O", 0.6146, 0.1785, 0.8872], ["O", 0.0877, 0.0591, 0.4182], ["Hf", 0.1833, 0.6289, 0.5701], ["O", 0.6873, 0.8388, 0.539], ["O", 0.6732, 0.961, 0.4304], ["O", 0.3716, 0.6444, 0.6988], ["Hf", 0.4482, 0.9599, 0.2958], ["Hf", 0.1604, 0.2367, 0.3732], ["Hf", 0.96, 0.3044, 0.5092], ["O", 0.2675, 0.1598, 0.5044], ["O", 0.9517, 0.1812, 0.3874], ["O", 0.655, 0.304, 0.3719], ["O", 0.8525, 0.6221, 0.5024], ["O", 0.7644, 0.4012, 0.6222], ["Hf", 0.3353, 0.4609, 0.5941], ["O", 0.2541, 0.2617, 0.6217], ["O", 0.7711, 0.1358, 0.657], ["Hf", 0.8774, 0.9988, 0.4347], ["O", 0.4914, 0.9791, 0.4851], ["O", 0.0458, 0.8768, 0.2631], ["Hf", 0.1942, 0.0806, 0.2673], ["O", 0.1892, 0.3752, 0.7182], ["Hf", 0.9894, 0.7277, 0.4404], ["O", 0.4889, 0.5215, 0.651], ["O", 0.707, 0.617, 0.5793], ["Hf", 0.5773, 0.0988, 0.8162], ["O", 0.1919, 0.703, 0.6537], ["Hf", 0.6112, 0.1124, 0.4186], ["O", 0.8377, 0.8051, 0.4515], ["O", 0.6742, 0.5346, 0.7156], ["Hf", 0.4909, 0.8173, 0.5212], ["O", 0.1889, 0.4342, 0.3586], ["O", 0.4155, 0.9913, 0.3707], ["O", 0.5119, 0.2029, 0.5494], ["O", 0.1887, 0.9969, 0.5825], ["O", 0.7744, 0.0026, 0.8836], ["O", 0.9394, 0.0875, 0.5129], ["O", 0.5778, 0.9635, 0.5956], ["Hf", 0.4524, 0.3276, 0.4812], ["O", 0.7456, 0.112, 0.7839], ["O", 0.0042, 0.5627, 0.4287], ["Hf", 0.4057, 0.4726, 0.7258], ["O", 0.8926, 0.2975, 0.3103], ["O", 0.2036, 0.6426, 0.7701], ["O", 0.2807, 0.1581, 0.343], ["Hf", 0.7127, 0.2839, 0.298], ["O", 0.7239, 0.8583, 0.6581], ["Hf", 0.8751, 0.5782, 0.5773], ["O", 0.9833, 0.4753, 0.5462], ["O", 0.3386, 0.2624, 0.7306], ["O", 0.3541, 0.9575, 0.6639], ["Hf", 0.7248, 0.3852, 0.7094], ["Hf", 0.1377, 0.8588, 0.6415], ["Hf", 0.4264, 0.8233, 0.6504], ["O", 0.0627, 0.149, 0.3024], ["O", 0.7901, 0.0279, 0.2396], ["O", 0.9138, 0.7161, 0.6477], ["Hf", 0.3909, 0.1084, 0.7207], ["Hf", 0.643, 0.1936, 0.6028], ["Hf", 0.3377, 0.0132, 0.5245], ["O", 0.601, 0.1339, 0.2417], ["O", 0.389, 0.994, 0.7805], ["O", 0.873, 0.6615, 0.3684], ["Hf", 0.1275, 0.1441, 0.5593], ["O", 0.4602, 0.4811, 0.5288], ["Hf", 0.679, 0.5094, 0.3638], ["Hf", 0.8566, 0.0867, 0.3104], ["O", 0.4596, 0.598, 0.7876], ["O", 0.1832, 0.8911, 0.47], ["Hf", 0.9862, 0.4024, 0.3853], ["O", 0.7308, 0.4695, 0.2903], ["O", 0.3321, 0.8485, 0.5649], ["O", 0.5588, 0.2139, 0.6708], ["O", 0.4099, 0.6812, 0.5899], ["O", 0.5718, 0.6066, 0.3549], ["O", 0.5407, 0.8955, 0.7205], ["O", 0.2474, 0.7843, 0.2878], ["O", 0.1242, 0.8419, 0.3727], ["Hf", 0.312, 0.5346, 0.4397], ["O", 0.5289, 0.6911, 0.4581], ["O", 0.4889, 0.7955, 0.3041], ["Hf", 0.7623, 0.0258, 0.7182], ["O", 0.7942, 0.9119, 0.3548], ["Hf", 0.2641, 0.0258, 0.4038], ["O", 0.9272, 0.4469, 0.7149], ["O", 0.2982, 0.5243, 0.2499], ["Hf", 0.1327, 0.5267, 0.7041], ["O", 0.9561, 0.0723, 0.7321], ["Hf", 0.4071, 0.743, 0.7755], ["Hf", 0.1288, 0.1687, 0.6918], ["Hf", 0.7085, 0.6701, 0.6549], ["O", 0.4502, 0.1589, 0.4447], ["O", 0.2893, 0.6416, 0.5005], ["O", 0.8147, 0.262, 0.4466], ["O", 0.169, 0.0085, 0.6974], ["O", 0.7937, 0.1841, 0.5574], ["O", 0.1578, 0.3371, 0.5405], ["Hf", 0.0392, 0.7306, 0.3095], ["Hf", 0.5824, 0.7845, 0.3733], ["O", 0.1698, 0.4792, 0.6231], ["O", 0.1012, 0.3933, 0.4488], ["Hf", 0.68, 0.6583, 0.5009], ["O", 0.352, 0.0488, 0.2599], ["O", 0.2554, 0.2404, 0.2189], ["H", 0.2497, 0.3236, 0.2273], ["H", 0.7431, 0.0287, 0.2075], ["H", 0.3801, 0.5676, 0.2275], ["H", 0.5349, 0.1453, 0.2195], ["H", 0.7652, 0.0664, 0.9075], ["H", 0.5902, 0.887, 0.8591], ["H", 0.5741, 0.2079, 0.9147], ["H", 0.8128, 0.0573, 0.8512]]}, "definitions": "The barrier for holes is the channel's valence edge less the insulator's, and that for electrons is the insulator's conduction edge less the channel's. By our own rule, the glass's valence edge passes over one filled level for every 20 anions, which in oxides usually puts it 0.2 to 0.7 eV under the highest, and with nitrogen can put it further. Its conduction edge passes over up to as many empty levels that are spread over fewer than ten atoms.", "run_times": ["r²SCAN and HSE06 on the channel in our DFT code, 2 runs (3 to 12 atoms): 8 to 30 s each on 16 vCPUs (AMD EPYC, Intel Xeon).", "melt, quench and vibrations of the glass with PET-MAD, 6 runs (99 atoms): 858 to 1,550 s each on 4 vCPUs (AMD EPYC, Intel Xeon).", "r²SCAN relaxation of the glass in our DFT code, 6 runs (99 atoms): 121 to 575 s each on 16 vCPUs (AMD EPYC, Intel Xeon).", "levels of the glass in our DFT code, once with HSE06 and twice with dielectric-dependent PBE0, 6 runs (99 atoms): 457 to 883 s each on 16 vCPUs (AMD EPYC, Intel Xeon).", "melt and quench of the film with PET-MAD, 16 runs (123 atoms): 1,897 to 2,821 s each on 4 vCPUs (AMD EPYC).", "relaxation of the sheet on the film with PET-MAD and D3, 16 runs (159 atoms): 453 to 829 s each on 4 vCPUs (AMD EPYC).", "r²SCAN+rVV10 relaxation of the stack in our DFT code, 16 runs (159 atoms): 71 to 207 s each on 16 vCPUs (AMD EPYC, Intel Xeon)."]}